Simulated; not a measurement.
{"formula": "Cs6CrAs4", "space_group": "P6_3mc", "property": "electric field gradients and quadrupole couplings", "method": {"name": "r²SCAN+rVV10", "program": "dft", "known_error": "In our tests on 74 crystals, 83 quadrupole couplings of various elements lay typically 10% from the measured ones, and within 25% four times in five, though small ones can be far off."}, "notes": ["The gradients are for atoms at rest. Vzz is the tensor's principal value of largest size. A coupling is the size of eQVzz/h, for the isotope's tabulated quadrupole moment Q (Stone, IAEA, INDC(NDS)-0833, 2021). A site's number counts its element's sites in the structure's order.", "The remaining notes are on the crystal's structure and ground state.", "r²SCAN puts the magnetic metals Cr, Fe and Co too low in energy beside many of their compounds, so one that has been made can seem unstable, most of all where that element is among its competing phases."], "caution": "Some of these results are doubtful; see the notes after them.", "values": {"sites": {"Cs1": {"Vzz_1e21_V_per_m2": 6.85, "asymmetry": 0.36, "isotope": "133Cs", "quadrupole_coupling_size_MHz": 0.568, "highest_NQR_line_MHz": 0.12}, "Cs2": {"Vzz_1e21_V_per_m2": -13.1, "asymmetry": 0.07, "isotope": "133Cs", "quadrupole_coupling_size_MHz": 1.08, "highest_NQR_line_MHz": 0.232}, "Cr": {"Vzz_1e21_V_per_m2": 0.57, "asymmetry": 0.0, "isotope": "53Cr", "quadrupole_coupling_size_MHz": 2.07, "highest_NQR_line_MHz": 1.03}, "As1": {"Vzz_1e21_V_per_m2": -1.74, "asymmetry": 0.0, "Vzz_axis": "along c (towards a neighbouring Cr)", "isotope": "75As", "quadrupole_coupling_size_MHz": 13.1, "highest_NQR_line_MHz": 6.53}, "As2": {"Vzz_1e21_V_per_m2": -1.51, "asymmetry": 0.98, "isotope": "75As", "quadrupole_coupling_size_MHz": 11.3, "highest_NQR_line_MHz": 6.51}}}, "structure": {"cell": {"a": 10.733, "c": 8.788}, "sites": [["Cs", "6c", 0.145, 0.855, 0], ["Cs", "6c", 0.4633, 0.5367, 0.3093], ["Cr", "2b", "1/3", "2/3", 0.7084], ["As", "2b", "1/3", "2/3", 0.9685], ["As", "6c", 0.2157, 0.7843, 0.6262]], "relaxed_in": "r²SCAN+rVV10", "starting_structure": "a calculated one from the Alexandria database"}, "ground_state": {"method": "r²SCAN+rVV10", "program": "dft", "energy_above_hull_meV_per_atom": 36, "magnetic_order": "none"}, "notes_on_the_results": {"notes": ["By Löwdin's projections, As1's p orbital along the axis of Vzz holds 1.21 electrons, and the two across it 1.26 each on average; As2's p orbital along the axis of Vzz holds 1.28 electrons, and the two across it 1.24 each on average. These counts move charge from anions to cations, so they compare only between sites with like neighbours, and to about 0.03 electron. In our tests an imbalance of under 0.2 electron followed the gradient poorly.", "Where the asymmetry is near 1, Vzz's sign and axis say little.", "The remaining notes are on the crystal's structure and ground state.", "In r²SCAN+rVV10, a gap as narrow as this crystal's is often half the real one, or less."]}, "run_times": {"this_property": ["r²SCAN+rVV10 single point with electric field gradients (22 atoms, 80 k-points): 39 s on 16 vCPUs (Intel Xeon).", "r²SCAN+rVV10 single point (22 atoms, 80 k-points): 58 s on 16 vCPUs (Intel Xeon).", "Together these used 26 vCPU-minutes."]}}